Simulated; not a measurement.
{"formula": "Zr3Co2PtAl3", "space_group": "P-62m", "property": "magnetocrystalline anisotropy and orbital moments", "method": {"name": "r²SCAN with spin–orbit coupling, in the projected form, by second variation, summed by tetrahedra, without the spins' canting", "program": "dft", "known_error": "On 20 ferromagnetic metals in our tests, given their measured structures and orders, it had the measured easy direction for 16 and the anisotropy constant within a factor of two for 10, but another order can reverse its sign. r²SCAN has no unique form for spins that can tilt. On 60 random magnets with small cells, in the DFT code but with smearing, older PAW data and coarser k-meshes, the spin–orbit part in its multicollinear form, which we trust less, differed from the projected form's by a median of 21%, and had the other sign for 6."}, "notes": ["With so heavy an element, second variation can be a third off a self-consistent result.", "The anisotropy is for 0 K, and includes the dipolar energy. We haven't tested the orbital moments against measurements.", "The remaining notes are on the crystal's structure and ground state.", "r²SCAN puts the magnetic metals Cr, Fe and Co too low in energy beside many of their compounds, so one that has been made can seem unstable, most of all where that element is among its competing phases.", "r²SCAN can give a metal moments that are too large, or that the real one lacks, and can choose the wrong order."], "values": {"anisotropy_constant_MJ_per_m3": -0.2, "anisotropy_energy_meV_per_magnetic_atom": -0.094, "easy_plane_at_right_angles_to": "c", "direction_is_clear_of_the_k_point_error": true, "orbital_moments_μB": {"spins along c": {"Co": 0.043}, "spins along a": {"Co": 0.05}}}, "structure": {"cell": {"a": 7.068, "c": 3.441}, "sites": [["Zr", "3f", 0.4091, 0, 0], ["Co", "2d", "1/3", "2/3", 0.5], ["Pt", "1a", 0, 0, 0], ["Al", "3g", 0.7352, 0, 0.5]], "relaxed_in": "r²SCAN", "starting_structure": "a calculated one from the Open Quantum Materials Database"}, "ground_state": {"method": "r²SCAN", "program": "dft", "energy_above_hull_meV_per_atom": 19, "magnetic_order": "antiferromagnetic"}, "notes_on_the_results": {"notes": ["In the calculated order, spins are parallel out to 3.44 Å, and opposed in all of the Co–Co pairs at 4.08 Å and in all at 5.34 Å. The real crystal's pattern can be another.", "Spin–orbit coupling is added to the collinear state by second variation. In r²SCAN the spin moments within atomic spheres are Co ±1.16 μB.", "The spins lie in the plane at right angles to c. Along c they cost 0.094 meV per magnetic atom more, so K = −0.202 MJ/m³, to within about 0.060 from the k-points and how they are summed.", "In meV per magnetic atom, the energy along a less that along c is made of −0.114 from spin–orbit coupling in second variation with smearing, +0.016 from removing the smearing and +0.004 from the dipolar fields between the atoms (without a sample's shape). Half the change in each element's spin–orbit energy is Zr −0.014, Co −0.113, Pt −0.001, Al +0.004. That splits what two elements cause together equally between them, and would add up to the first part if second order were exact.", "Orbital moments are means over a site's atoms, projected on orthogonalised (Löwdin) atomic orbitals, in second variation, and positive where parallel to the atom's spin.", "The dipolar part is summed over the spin density of the run without spin–orbit coupling. It leaves out each atom's field on itself, taking an atom to be all the points that lie nearest to it.", "In its projected form, r²SCAN sees the spin density only along the direction that is being tested, so a tilt of the spins away from that direction has no exchange field. Symmetry lets the spins cant when they lie along some of these directions. The projected form leaves out the energy of that canting, which can exceed the whole anisotropy, and reverse its sign.", "The finest k-mesh has 8,019 points. The directions' energies are summed on it by tetrahedra, which have no smearing but converge more slowly with the k-mesh. The density, the spin and orbital moments and the elements' shares have a Gaussian smearing of 0.1 eV. The PAW data and the cutoff, of 627 eV, are the defaults of the DFT code."]}, "run_times": {"this_property": ["r²SCAN single point (9 atoms, 297 k-points, spin-polarised): 42 s on 4 vCPUs (Intel Xeon).", "NumPy and SciPy, dipolar sum over the spin density: 8 s on 4 vCPUs (Intel Xeon).", "r²SCAN single point with force-theorem magnetic anisotropy, continued from the converged state, 2 runs (9 atoms, 297 k-points, spin-polarised): 5.0 min (2,376-point k-mesh for the non-self-consistent bands) and 12 min (8,019-point k-mesh for the non-self-consistent bands) on 4 vCPUs (Intel Xeon).", "Together these used 72 vCPU-minutes."]}}